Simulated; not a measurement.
{"title": "InCl₃(g) → InCl₂* + Cl*, at two bonded surface atoms (bare Ge and bare Ge) on otherwise H-covered Ge(110)", "sort": "dissociative adsorption", "process": "epitaxy on Ge from the vapour, or its doping, pretreatment or contamination", "equation": "InCl₃(g) → InCl₂* + Cl*", "surface": "H-covered Ge(110): unreconstructed. Each dangling bond bears H, except at the reacting site. The site is two bonded surface atoms (Ge and Ge), which are bare. What it costs to uncover a site isn't counted. In the equation, * marks a group on the surface.", "molecules": ["indium trichloride"], "series": [{"series": "dissociative adsorption, as the reaction changes (crystal: Ge; face: (110); cover of the other sites: H; at two bonded surface atoms (bare Ge and bare Ge))", "what_changes": "the reaction", "here": "InCl₃(g) → InCl₂* + Cl*"}, {"series": "dissociative adsorption, as the crystal changes (reaction: InCl₃(g) → InCl₂* + Cl*; face: (110); cover of the other sites: H; site: two bonded surface atoms)", "what_changes": "the crystal", "here": "Ge, at two bonded surface atoms (bare Ge and bare Ge)"}, {"series": "dissociative adsorption, as the face changes (reaction: InCl₃(g) → InCl₂* + Cl*; crystal: Ge; cover of the other sites: H)", "what_changes": "the face", "here": "(110), at two bonded surface atoms (bare Ge and bare Ge)"}], "method": {"slab": "The slab has 5 atomic layers, and was built at the bulk's r²SCAN+rVV10 lattice constants. Its lowest layer is held, as is the underside's ending of H. The top's reconstruction and cover were chosen, and weren't tested against others. For this record DFT relaxed all but the 24 held atoms of the slab's 82 (Ge₆₀H₂₂), in a periodic cell of 12.00 by 11.31 Å at 90° (1.36 nm²) that is 27.5 Å high.", "dft": "Plane-wave PAW DFT in our DFT code, with a cutoff of 510 eV (around which the plane waves fade out), a 2×2 mesh of k-points shifted from Γ by 0.5 and 0.5 of a step, Gaussian smearing of 0.02 eV and a dipole correction. Each gas is one molecule in a box, at the same cutoff. Structures were converged on r²SCAN+rVV10's own forces, to 0.03 eV/Å unless a doubt says otherwise, by our optimiser, in which a learned potential only chooses the next point. Each energy is then a single point with a search for lower electronic states, magnetic ones included. The values in HSE06-D3(BJ), rev-vdW-DF2 and RPBE are such single points on r²SCAN+rVV10's structures, and not those methods' own minima or saddles. RPBE has no dispersion term, so can put a state that dispersion binds, as it does a large adsorbed molecule, far too high.", "search": "Paths were searched with the potential PET-MAD (PET-MAD-S 1.6, learned from r²SCAN without spin), with D3(BJ) added. From 2 choices of reacting atoms it relaxed 111 poses with the bonds half made, tried to climb from 17 of them to saddles, and drove the bonds from 10 other starts, and found 10 paths, repeats included. 3 of the lowest paths were then tried in DFT. The record gives one that runs downhill from the gas if there is one, and otherwise the lowest, preferring those without side reactions. A lower path, or another reaction altogether, may exist. Any barrier between the gas and the path's start wasn't searched for in DFT.", "zero_point_terms": "They are harmonic, from the vibrations of 12 atoms at and around the reacting bonds, with all the others held. Each is for r²SCAN+rVV10's own states, and needn't suit a method whose value is between others.", "warnings": "The optimiser's points go through the program's interface for dynamics, which can warn of a trajectory's energy whenever the search jumps to an unrelated structure. A real change of electronic state at a given structure shows against its single point, and is then listed as a doubt."}, "known_errors": ["This sort of step missed our check against measurements. Against 3 measured activation energies of hydrides' and HCl's sticking on Si(001) and Ge(001), with zero-point terms added and the lowest of our mechanisms for each, r²SCAN+rVV10 was off by 0.33 eV on average (98% of their mean size), and too low in each. On the same structures the error was 0.26 eV (77%) in HSE06-D3(BJ), 0.21 eV (62%) in rev-vdW-DF2, 0.19 eV (57%) in RPBE. An apparent activation energy of sticking is only a rough measure of the saddle's energy from the gas.", "In 94 random steps of this kind, a second search with two to four times the tries found a path more than 0.1 eV lower, or one with no barrier, in 6, where barriers averaged 1.0 eV. Six slower ones hadn't ended, and neither search can find a mechanism that wasn't among its routes.", "On our structures, mostly of non-metals, VASP's single points repeated 133 of r²SCAN+rVV10's barriers to 0.008 eV on average (1% of their mean size), and 159 reaction energies to 0.012 eV (1%). A finer k-mesh moved such values by under 0.01 eV on average (under 1%), and by 0.17 eV at most.", "Energies are electronic ones, extrapolated to no smearing, with no zero-point, thermal or entropy terms and no spin–orbit coupling. They hold for this slab and coverage, and the slab's size wasn't varied for this case."], "doubts": ["Some of these results are doubtful; see the notes after them."], "reacting_bonds": {"site_and_mechanism": "InCl₂ goes to a surface Ge atom and Cl to the other", "bonds_to_form": ["In83–Ge8", "Cl84–Ge4"], "bonds_to_break": ["In83–Cl84"]}, "outcome": "No barrier was found along this path. DFT followed it downhill to the reacted state. It starts 0.28 eV below the reactants apart, with the gas's nearest atom 3.6 Å from one of the surface's. That took a rough scan of the bonds' lengths out of a shallow minimum, which rose by no more than 0.01 eV. The gas can also stay whole, as the adsorbed complex, and the barrier from that is unknown.", "values": [{"quantity": "barrier from the path's start to its end", "definition": "No saddle was found, in r²SCAN+rVV10. The other methods didn't test that.", "eV": {"r²SCAN+rVV10": 0.0}}, {"quantity": "adsorption energy", "definition": "The energy of the adsorbed complex less that of the reactants apart. It's negative where the gas binds. In that state Ge4–Cl84 formed already, though none of the step's bonds has parted. Only places near the reacting sites were searched.", "eV": {"r²SCAN+rVV10": -1.22, "HSE06-D3(BJ)": -1.37, "rev-vdW-DF2": -1.07, "RPBE": -0.19}, "agreement": "The slab's 3 methods with dispersion agree on the sign, and span 0.30 eV, or 25% of r²SCAN+rVV10's value. RPBE, without dispersion, has the same sign as r²SCAN+rVV10.", "zero_point_term_to_add_eV": {"r²SCAN+rVV10": 0.0}}, {"quantity": "reaction energy", "definition": "The energy of the path's end less that of the reactants apart. It's negative where the step releases energy. The product is the minimum in which this path ends, and may not be the lowest.", "eV": {"r²SCAN+rVV10": -2.33, "HSE06-D3(BJ)": -2.57, "rev-vdW-DF2": -1.97, "RPBE": -1.16}, "agreement": "The slab's 3 methods with dispersion agree on the sign, and span 0.60 eV, or 26% of r²SCAN+rVV10's value. RPBE, without dispersion, has the same sign as r²SCAN+rVV10.", "zero_point_term_to_add_eV": {"r²SCAN+rVV10": 0.03}}], "states": {"about": "All of these are r²SCAN+rVV10's, unless a key names another method. An atom's number is its place in the cell, and a bonded neighbour is any atom within about 1.3 times the sum of the covalent radii, which at a saddle can be a mere contact. Energies count from the surface before the step, with any arriving gas far away. Stiff vibrations are the harmonic ones above 1300 cm⁻¹, of the atoms around the reacting bonds alone. Bader's charges are left out where their basins were doubtful, and on a slab with covalent bonds between like atoms, where their signs can mislead. Löwdin's are on another scale, and are too positive by the electrons that their orbitals miss, as their mean shows. A slab's gap and edges are those of the whole thin slab at its k-points, surface states and underside included, so they aren't the material's own. Those points omit Γ, so they can overstate even the slab's gap, and serve only to compare states. Where a molecule has no bound empty level, its LUMO is a state of its box. The dipole is the whole cell's, and is positive where its positive end is on top.", "in_order": [{"state": "the surface before the step", "is": "a minimum", "stiff_vibrations_per_cm": [2015, 2043], "bonded_neighbours_Å": {"Ge4": "Ge8 2.43, Ge7 2.43, Ge16 2.43", "Ge8": "Ge4 2.43, Ge5 2.50, Ge20 2.57"}, "loewdin_charges_e": {"Ge4": 0.18, "Ge8": -0.08, "mean of all atoms": 0.03}, "gap_eV": {"r²SCAN+rVV10": 0.98, "HSE06-D3(BJ)": 1.33}, "band_edges_from_the_vacuum_eV": {"r²SCAN+rVV10": {"highest_filled": -5.0, "lowest_empty": -4.02}, "HSE06-D3(BJ)": {"highest_filled": -5.14, "lowest_empty": -3.81}}, "dipole_e_Å": -0.06}, {"state": "the arriving gas", "is": "a molecule of InCl₃", "lengths_Å": {"In83–Cl84": 2.3}, "bonded_neighbours_Å": {"In83": "Cl86 2.30, Cl85 2.30, Cl84 2.30", "Cl84": "In83 2.30"}, "loewdin_charges_e": {"In83": 1.04, "Cl84": -0.29, "mean of all atoms": 0.04}, "homo_lumo_gap_eV": {"r²SCAN+rVV10": 4.79, "HSE06-D3(BJ)": 5.73}}, {"state": "the adsorbed complex", "is": "a minimum off the path, the lowest that was found with the gas whole and none of the step's bonds parted, which may lie at another site", "energy_eV": -1.22, "lengths_Å": {"In83–Cl84": 2.51, "In83–H76": 1.9, "Cl84–Ge4": 2.48}, "stiff_vibrations_per_cm": [1436, 2050], "bonded_neighbours_Å": {"Ge4": "Ge7 2.45, Ge16 2.46, Ge8 2.47, Cl84 2.48", "H76": "Ge5 1.72, In83 1.90", "In83": "H76 1.90, Cl85 2.32, Cl86 2.33, Cl84 2.51, Ge5 3.28", "Cl84": "Ge4 2.48, In83 2.51"}, "loewdin_charges_e": {"Ge4": 0.23, "H76": -0.11, "In83": 0.89, "Cl84": -0.2, "mean of all atoms": 0.03}, "gap_eV": {"r²SCAN+rVV10": 1.37, "HSE06-D3(BJ)": 1.77}, "dipole_e_Å": -0.5, "other_bonds_since_the_reactants": "Ge5–In83 and H76–In83 formed"}, {"state": "the path's start", "is": "no minimum, but the point from which DFT's free relaxation began, as the potential's search placed it", "energy_eV": -0.28, "lengths_Å": {"In83–Ge8": 4.41, "Cl84–Ge4": 5.54, "In83–Cl84": 2.3}}, {"state": "the path's end", "is": "a minimum", "energy_eV": -2.33, "lengths_Å": {"In83–Ge8": 2.59, "Cl84–Ge4": 2.21, "In83–Cl84": 4.07}, "stiff_vibrations_per_cm": [2057, 2069], "bonded_neighbours_Å": {"Ge4": "Cl84 2.21, Ge7 2.43, Ge8 2.43, Ge16 2.44", "Ge8": "Ge4 2.43, Ge5 2.44, Ge20 2.44, In83 2.59", "In83": "Cl85 2.34, Cl86 2.35, Ge8 2.59", "Cl84": "Ge4 2.21"}, "loewdin_charges_e": {"Ge4": 0.31, "Ge8": -0.11, "In83": 0.73, "Cl84": -0.27, "mean of all atoms": 0.03}, "gap_eV": {"r²SCAN+rVV10": 2.04, "HSE06-D3(BJ)": 2.41}, "dipole_e_Å": -0.74}]}, "structures": {"about": "Positions in Å of the reacting groups and the atoms that hold them, with the vacuum along +z. The slab is periodic in its plane, so two bonded atoms may be printed a cell apart. The minima and saddles are r²SCAN+rVV10's.", "the path's start": "Ge4 2.21 4.61 14.90; Ge5 5.95 4.33 15.23; Ge7 0.04 5.67 15.18; Ge8 4.09 5.92 15.71; Ge16 2.04 2.83 13.22; Ge20 3.95 7.00 13.36; In83 4.08 6.85 20.02; Cl84 2.70 5.05 20.40; Cl85 3.19 8.97 19.90; Cl86 6.36 6.59 20.16", "the path's end": "Ge4 1.99 4.32 15.10; Ge5 6.01 4.26 15.19; Ge7 -0.03 5.67 15.20; Ge8 4.01 5.66 15.15; Ge16 1.99 2.79 13.20; Ge20 4.01 7.12 13.20; In83 3.92 6.74 17.50; Cl84 2.08 3.16 16.97; Cl85 2.05 7.28 18.80; Cl86 5.89 6.95 18.78"}, "notes_on_the_results": {"doubts": ["Off the path, the search met a minimum at -2.31 eV in r²SCAN+rVV10, in which bonds have already changed (In83–Cl84 parted). So there may be an easier way, and no value counts from it."]}, "run_times": ["relaxations with the learned potential PET-MAD and D3(BJ) (82 atoms): 18 s on 8 vCPUs (Intel Xeon).", "search for the step's paths with the learned potential PET-MAD and D3(BJ) (86 atoms): 1,081 s on 16 vCPUs (AMD EPYC).", "r²SCAN+rVV10 relaxation in our DFT code, with the learned potential PET-MAD choosing the steps, 4 runs (82 to 86 atoms): 65 to 951 s each on 16 vCPUs (AMD EPYC, Intel Xeon).", "r²SCAN+rVV10 single point in our DFT code, with a search for lower electronic states, 6 runs (82 to 86 atoms): 130 to 227 s each on 16 vCPUs (AMD EPYC, AMD EPYC 9755).", "r²SCAN+rVV10 relaxation of a molecule in our DFT code, with the learned potential PET-MAD choosing the steps (4 atoms): 26 s on 8 vCPUs (AMD EPYC).", "r²SCAN+rVV10 single point of a molecule in our DFT code, with a search for lower electronic states (4 atoms): 24 s on 8 vCPUs (AMD EPYC).", "r²SCAN+rVV10 search for saddles and their ends in our DFT code, with the learned potential PET-MAD choosing the steps (86 atoms): 7,376 s on 16 vCPUs (Intel Xeon).", "rev-vdW-DF2 single point of a molecule in our DFT code, with a search for lower electronic states (4 atoms): 22 s on 8 vCPUs (AMD EPYC).", "RPBE single point of a molecule in our DFT code, with a search for lower electronic states (4 atoms): 12 s on 8 vCPUs (AMD EPYC).", "HSE06-D3(BJ) single point of a molecule in our DFT code, with a search for lower electronic states (4 atoms): 26 s on 8 vCPUs (AMD EPYC).", "rev-vdW-DF2 single point in our DFT code, with a search for lower electronic states (82 atoms): 182 s on 16 vCPUs (AMD EPYC).", "RPBE single point in our DFT code, with a search for lower electronic states (82 atoms): 160 s on 16 vCPUs (Intel Xeon).", "HSE06-D3(BJ) single point in our DFT code, with a search for lower electronic states (82 atoms): 23 s on one H200.", "rev-vdW-DF2 single points on 2 structures in our DFT code, with a search for lower electronic states (86 atoms): 197 s on 16 vCPUs (AMD EPYC).", "RPBE single points on 2 structures in our DFT code, with a search for lower electronic states (86 atoms): 178 s on 16 vCPUs (AMD EPYC).", "HSE06-D3(BJ) single points on 2 structures in our DFT code, with a search for lower electronic states (86 atoms): 54 s on one H100.", "r²SCAN+rVV10 force constants by finite differences in our DFT code, 3 runs (82 to 86 atoms): 930 to 1,799 s each on 16 vCPUs (AMD EPYC, Intel Xeon).", "r²SCAN+rVV10 force constants by finite differences in our DFT code (4 atoms): 139 s on 8 vCPUs (Intel Xeon)."]}